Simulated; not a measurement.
{"formula": "Zr3RhGa5", "space_group": "P-62m", "property": "electric field gradients and quadrupole couplings", "method": {"name": "r²SCAN", "program": "dft", "known_error": "In our tests on 74 crystals, 83 quadrupole couplings of various elements lay typically 10% from the measured ones, and within 25% four times in five, though small ones can be far off."}, "notes": ["The gradients are for atoms at rest. Vzz is the tensor's principal value of largest size. A coupling is the size of eQVzz/h, for the isotope's tabulated quadrupole moment Q (Stone, IAEA, INDC(NDS)-0833, 2021). A site's number counts its element's sites in the structure's order."], "caution": "Some of these results are doubtful; see the notes after them.", "values": {"sites": {"Zr": {"Vzz_1e21_V_per_m2": -4.06, "asymmetry": 0.82, "isotope": "91Zr", "quadrupole_coupling_size_MHz": 17.3, "highest_NQR_line_MHz": 4.71}, "Rh": {"Vzz_1e21_V_per_m2": 0.65, "asymmetry": 0.0}, "Ga1": {"Vzz_1e21_V_per_m2": -6.55, "asymmetry": 0.0, "Vzz_axis": "along c", "isotope": "69Ga", "quadrupole_coupling_size_MHz": 27.1, "highest_NQR_line_MHz": 13.5}, "Ga2": {"Vzz_1e21_V_per_m2": -6.08, "asymmetry": 0.12, "Vzz_axis": "along c", "isotope": "69Ga", "quadrupole_coupling_size_MHz": 25.1, "highest_NQR_line_MHz": 12.6}}}, "structure": {"cell": {"a": 6.644, "c": 4.046}, "sites": [["Zr", "3f", 0.4119, 0, 0], ["Rh", "1a", 0, 0, 0], ["Ga", "2d", "1/3", "2/3", 0.5], ["Ga", "3g", 0.7546, 0, 0.5]], "relaxed_in": "r²SCAN", "starting_structure": "a guess, made by putting other elements into another crystal's structure, and relaxing or resizing it with learned potentials"}, "ground_state": {"method": "r²SCAN", "program": "dft", "energy_above_hull_meV_per_atom": 0, "magnetic_order": "none"}, "notes_on_the_results": {"notes": ["By Löwdin's projections, Ga1's p orbital along the axis of Vzz holds 0.96 electrons, and the two across it 0.78 each on average; Ga2's p orbital along the axis of Vzz holds 0.92 electrons, and the two across it 0.72 each on average. These counts move charge from anions to cations, so they compare only between sites with like neighbours, and to about 0.03 electron. In our tests an imbalance of under 0.2 electron followed the gradient poorly.", "At Zr and Rh, a coarser mesh of k-points may change the gradient by up to a quarter, or by 0.04 × 10²¹ V/m² where it is small.", "Where the asymmetry is near 1, Vzz's sign and axis say little."]}, "run_times": {"this_property": ["r²SCAN single point with electric field gradients (9 atoms, 2,940 k-points): 19 s on 16 vCPUs (AMD EPYC).", "r²SCAN single point with electric field gradients (9 atoms, 1,600 k-points): 42 s on 4 vCPUs (AMD EPYC).", "r²SCAN single point (9 atoms, 768 k-points): 34 s on 4 vCPUs (AMD EPYC).", "Together these used 10 vCPU-minutes."]}}